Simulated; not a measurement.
{"formula": "GeSe2", "space_group": "Fdd2", "property": "dielectric response", "method": {"name": "r²SCAN perturbation theory for the field, and r²SCAN+rVV10 finite displacements for the vibrations, at 0 K", "program": "dft", "known_error": "In our tests against measurements, in r²SCAN, electronic permittivities of main-group and closed-shell compounds were typically 4% too high (65 crystals), and static ones under 20 were 4% off (85, mostly measured at room temperature)."}, "notes": ["The indices and the reflectance, at normal incidence, hold well below the gap and above the vibrations, and the polarisability is by Clausius and Mossotti's relation. A single permittivity is a mean over directions, and the single index and the reflectance follow from the mean electronic permittivity. The principal indices are listed lowest first, and the birefringence is their spread.", "Tensors have x along a and y in the plane of a and b, and a Born tensor is that of the atom at its site's listed position, with a row for each direction of the field. An element's sites are numbered in the structure's order.", "The listed frequencies are harmonic, at Γ and transverse, with each degenerate set given once. Stability away from Γ wasn't calculated.", "The static permittivity is for a cell that keeps its shape, so it leaves out any part from a piezoelectric strain.", "The remaining notes are on the crystal's structure and ground state.", "The gap in r²SCAN+rVV10 is typically 20 to 30% too narrow, by our tests."], "caution": "The crystal's structure or ground state is in some doubt; see the notes after the results.", "structure": {"cell": {"a": 12.382, "b": 23.671, "c": 7.163}, "sites": [["Ge", "8a", 0, 0, 0], ["Ge", "16b", 0.1235, 0.1383, -0.0163], ["Se", "16b", 0.0484, 0.0746, 0.2051], ["Se", "16b", 0.0579, 0.1288, 0.6748], ["Se", "16b", 0.0866, 0.2306, 0.0891]], "relaxed_in": "r²SCAN+rVV10", "starting_structure": "a calculated one from the Materials Project"}, "values": {"static_permittivity": 8.27, "electronic_permittivity": 6.11, "ionic_permittivity": 2.16, "refractive_index": 2.47, "principal_refractive_indices": [2.346, 2.524, 2.539], "birefringence": 0.193, "reflectance_below_the_gap": 0.18, "electronic_polarisability_Å3_per_formula_unit": 13.2, "static_permittivity_tensor": [[8.73, 0, 0], [0, 9.61, 0], [0, 0, 6.47]], "electronic_permittivity_tensor": [[6.37, 0, 0], [0, 6.45, 0], [0, 0, 5.5]], "born_charges_e": [{"site": "Ge1", "mean": 2.57, "tensor": [[2.6, 0.62, 0], [-1.21, 3.21, 0], [0, 0, 1.9]]}, {"site": "Ge2", "mean": 2.56, "tensor": [[2.76, 0.92, 0.6], [0.21, 3.03, -0.25], [0.69, 0.41, 1.88]]}, {"site": "Se1", "mean": -1.4, "tensor": [[-1.28, -0.66, 0.19], [-0.36, -1.91, 0.05], [-0.12, -0.22, -1.02]]}, {"site": "Se2", "mean": -1.25, "tensor": [[-1.69, -0.02, -0.88], [-0.08, -1.04, -0.09], [-0.82, -0.05, -1.03]]}, {"site": "Se3", "mean": -1.19, "tensor": [[-1.1, -0.37, -0.44], [-0.57, -1.68, -0.57], [-0.31, -0.52, -0.78]]}], "infrared_active_frequencies_cm-1": [24, 29, 33, 47, 58, 61, 65, 66, 69, 78, 82, 85, 88, 89, 96, 111, 122, 123, 123, 161, 198, 205, 208, 209, 250, 252, 254, 257, 261, 270, 276, 278, 281, 291, 297, 309, 323, 323], "permittivity_that_each_adds": [0.03, 0.01, 0.04, 0.02, 0.03, 0.06, 0.01, 0.01, 0.05, 0.08, 0.02, 0.0, 0.17, 0.0, 0.32, 0.0, 0.0, 0.0, 0.09, 0.0, 0.0, 0.04, 0.01, 0.0, 0.49, 0.11, 0.4, 0.03, 0.0, 0.01, 0.0, 0.0, 0.01, 0.02, 0.02, 0.01, 0.02, 0.05], "other_optical_frequencies_cm-1": [29, 59, 70, 83, 92, 113, 136, 199, 215, 262, 276, 290, 305], "highest_polar_longitudinal_frequency_cm-1": 328}, "measured": ["Measured on GeSe2 (phase not stated): refractive index 2.65 (at 589 nm, least principal value).", "Measured on GeSe2 (phase not stated): refractive index 3.32 (at 589 nm, greatest principal value)."], "ground_state": {"method": "r²SCAN+rVV10", "program": "dft", "energy_above_hull_meV_per_atom": 11, "magnetic_order": "none"}, "notes_on_the_results": {"notes": ["Of the 2.16 that the ions add to the mean permittivity, 0.49 comes from the vibration at 250 cm⁻¹ (kinetic energy 50% Se and 50% Ge), 0.40 from that at 254 cm⁻¹ (52% Ge and 48% Se) and 0.32 from that at 96 cm⁻¹ (73% Se and 27% Ge). The lowest vibration that adds 0.1 or more is at 88 cm⁻¹ (79% Se and 21% Ge), and adds 0.17. The polar vibrations' mean frequency, weighted by what each adds and taken over inverse squares, is 123 cm⁻¹. That leaves out those under 58 cm⁻¹, which together add only 0.09.", "The lowest optical vibration's kinetic energy is 85% Se and 15% Ge, and the highest one's 65% Ge and 35% Se.", "The remaining notes are on the crystal's structure and ground state.", "The crystal lies 11 meV per atom above another structure of this formula, one from the Materials Project in space group I-42d."]}, "run_times": {"this_property": ["r²SCAN+rVV10 finite-difference Γ-point phonons with their ground state (18 atoms, 32 k-points): 20 min on 4 vCPUs (Intel Xeon 6975P-C).", "r²SCAN DFPT permittivity and Born charges with their ground state (18 atoms, 32 k-points, further k-points of its own for the field's response): 3.3 min on 4 vCPUs (AMD EPYC 9R45).", "Together these used 94 vCPU-minutes."]}}